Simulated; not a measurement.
{"formula": "CsSnICl2", "space_group": "P2_1/m", "property": "orbital make-up of the electronic states", "method": {"name": "r²SCAN+rVV10, with Löwdin's projections of the states", "program": "our DFT code", "known_error": "In our tests on 61 crystals, our DFT code and VASP agreed within 0.05 eV on a centre and 1 point on a share nine times in ten, but another choice of orbitals often changes a share by 10 to 60% of itself, and typically moves a centre by 0.1 eV, or by 0.3 for an early metal's d and 0.7 for a metal's p."}, "notes": ["Our DFT code projects the states on free atoms' orbitals, made orthogonal by Löwdin's method, and our own script averages over energy, so counts and shares are approximate.", "A shell's centre is the mean energy of the middle 80% of its filled states, over all its element's atoms, and its marks are the means around their 10% and 90% points. Its count includes its share of the bonds, so a formally empty shell has one too.", "Energies are from the valence-band top, and states are counted down to −17 eV. A shell may have gaps between its marks, so its centre is a mean and needn't be a level. Weight in a distant band can pull a mark far out, and the centre too.", "The shares of the highest filled and the lowest empty state are means over any states that are degenerate with them. Those within 0.3 eV can differ, since a flatter band nearby can outweigh that state.", "The rest of the states lies in shells that aren't named, such as most elements' outer s, or in no orbital, as between the atoms. Most metals' empty p shells aren't projected on, so their neighbours' counts and shares take in part of that weight.", "The empty d shell of Cs isn't projected on, so the other atoms' shares take in part of that weight.", "These states are calculated without spin–orbit coupling, which would split Cs 5p, I 5p and Sn 5p.", "The remaining notes are on the crystal's structure and ground state.", "The gap of a halide in r²SCAN+rVV10 is typically 25 to 35% too narrow, by our tests.", "With spin–orbit coupling a gap in r²SCAN+rVV10 is usually too narrow, so it needn't be nearer the real one than the gap without."], "structure": {"cell": {"a": 6.354, "b": 7.214, "c": 8.432, "beta": 104.17}, "sites": [["Cs", "2e", 0.1996, 0.25, 0.3267], ["Sn", "2e", 0.3784, 0.25, 0.8938], ["I", "2e", 0.8373, 0.25, 0.8715], ["Cl", "4f", 0.2963, -0.0036, 0.6868]], "relaxed_in": "r²SCAN+rVV10", "starting_structure": "a calculated one, made by putting other elements into a structure from the Materials Project or the Crystallography Open Database and relaxing it with the learned potential PET-OMat"}, "values": {"filled_shells": {"Cs 5p": {"electrons_per_atom": 6.0, "centre_eV": -7.25, "lower_mark_eV": -7.3, "upper_mark_eV": -7.0}, "Sn 5s": {"electrons_per_atom": 1.8, "centre_eV": -5.0, "lower_mark_eV": -8.9, "upper_mark_eV": -0.5}, "Sn 5p": {"electrons_per_atom": 1.6, "centre_eV": null, "lower_mark_eV": null, "upper_mark_eV": -0.7}, "I 5p": {"electrons_per_atom": 5.4, "centre_eV": -1.33, "lower_mark_eV": -3.2, "upper_mark_eV": -0.6}, "Cl 3p": {"electrons_per_atom": 5.5, "centre_eV": -2.56, "lower_mark_eV": -4.3, "upper_mark_eV": -1.6}}, "shares_within_0.3_eV_of_the_valence_band_top_percent": {"I 5p": 48, "Sn 5s": 22, "Sn 5p": 17, "Cl 3p": 12, "the rest": 2}, "shares_within_0.3_eV_of_the_conduction_band_bottom_percent": {"Sn 5p": 74, "Cl 3p": 7, "I 5p": 5, "the rest": 13}, "shares_of_the_highest_filled_state_percent": {"I 5p": 51, "Sn 5s": 23, "Sn 5p": 15, "Cl 3p": 10, "the rest": 1}, "shares_of_the_lowest_empty_state_percent": {"Sn 5p": 78, "Cl 3p": 5, "I 5p": 4, "the rest": 13}}, "ground_state": {"method": "r²SCAN+rVV10", "program": "our DFT code", "energy_above_hull_meV_per_atom": 13, "magnetic_order": "none"}, "notes_on_the_results": {"notes": ["Part of Sn 5p lies far down, among the s bands, which pull its lower mark down to −13.7 eV, and can pull its centre too, which comes out at −3.83 eV, so neither is given as a value.", "The highest energy at which Cs 5p holds most of the states is −7.13 eV, and the next band begins 0.30 eV above that."]}, "run_times": {"this_property": ["Our DFT code, r²SCAN+rVV10 single point with density of states (10 atoms, 48 k-points, 504-point k-mesh for the density of states): 40 s on 16 vCPUs (Intel Xeon)."]}}